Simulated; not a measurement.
{"formula": "LaPd4Cu", "space_group": "P-6m2", "property": "optical response and colour of a metal", "method": {"name": "r²SCAN", "program": "dft", "known_error": "In our tests on 21 metals, its reflectance near 633 nm missed the measured one by 4 percentage points in the median, but by 19 to 28 in copper, TiN and AuAl₂, and in an earlier test by 38 in VN."}, "notes": ["The spectrum is that of independent particles, without local fields or spin–orbit coupling. The free electrons' damping isn't calculated, but taken as 0.1 eV. The transitions between bands are smeared by 0.1 eV, and their lifetimes, which would smooth peaks and dips, are left out.", "A reflectance is a flat surface's at normal incidence, and the colour is that of its mirror reflection in daylight. They and ε are means over polarisations. The film is free-standing and has that mean ε, and the sunlight is AM1.5G. The sphere is far smaller than the wavelength, and a value for a range is a mean over photon energy.", "r²SCAN misplaces the f levels of La, so the transitions from or to them are unreliable.", "The lowest plasmon is taken as the first energy at which ε₁ rises through zero with an ε₂ under 2, or under 5 if that zero is sharp. The strongest peak of energy loss can lie far higher."], "values": {"unscreened_plasma_energy_of_free_electrons_eV": 3.73, "least_unscreened_plasma_energy_over_polarisations_eV": 3.56, "polarisation_of_plasmon_and_onset": "along c", "lowest_plasmon_eV": 7.82, "interband_onset_eV": null, "reflectance_percent": {"450 nm": 56, "550 nm": 61, "633 nm": 59, "650 nm": 59}, "permittivity_at_633_nm": {"ε1": -1.3, "ε2": 26}, "interband_ε2": {"0.5 eV": 33, "0.75 eV": 26, "1 eV": 25, "1.25 eV": 36, "1.5 eV": 31, "2 eV": 26, "3 eV": 13, "5 eV": 6.8}, "plasmonic_quality_−ε1/ε2_at_633_nm": 0.05, "colour_CIELAB": {"L*": 82, "a*": -2, "b*": 4, "C*": 4}, "sunlight_absorbed_by_an_opaque_piece_percent": 41, "daylight_through_a_10_nm_film_percent": 20, "width_of_hyperbolic_range_eV": 0.0, "absorption_of_a_small_sphere_in_water_um2_per_um3": {"400 to 700 nm": 16, "700 to 1350 nm": 4.1}, "mean_interband_ε2_from_800_to_2500_nm": 29}, "structure": {"cell": {"a": 5.363, "c": 4.317}, "sites": [["La", "1a", 0, 0, 0], ["Pd", "1c", "1/3", "2/3", 0], ["Pd", "3k", 0.5022, 0.4978, 0.5], ["Cu", "1e", "2/3", "1/3", 0]], "relaxed_in": "r²SCAN", "starting_structure": "a guess, made by putting other elements into another crystal's structure, and relaxing or resizing it with learned potentials"}, "ground_state": {"method": "r²SCAN", "program": "dft", "energy_above_hull_meV_per_atom": 41, "magnetic_order": "none"}, "notes_on_the_results": {"notes": ["The free electrons' plasma energy is 3.73 eV (3.6 across c and 4.0 along c). The plasmon is given for light polarised along c, where the crystal conducts best. That polarisation's ε₁ first rises through zero at 1.16 eV, but with an ε₂ of 32 that is too damped to count as a plasmon. The lowest zero that is sharp, or has little loss, is the plasmon at 7.82 eV. By axis, the lowest plasmons are: none under 8 eV (a zero at 0.73 eV is too damped) across c and 7.82 eV (a zero at 1.16 eV is too damped) along c.", "Up to 8 eV, the mean ε₂ of the transitions between bands has a local peak of 36 at 1.3 eV. For light polarised along c, the ε₂ of the transitions between bands is already over 1 at 0.3 eV, the lowest energy that is looked at, so no onset is given. A clear window, in which it stays under 1 just above the plasmon, is looked for only where the plasmon lies under 5 eV.", "At 633 nm, by axis, ε is 1.7 + 26i across c and −7.4 + 27i along c. Depending on the polarisation, it reflects 57% across c and 64% along c, a contrast of 7 points.", "The absorption of a small sphere of it in water has no strong, clear peak between 0.5 and 5 eV, but rises to 77 μm² per μm³ by 5 eV. The sphere's plasmon needs ε₁ near −3.5 and a small ε₂.", "From 1.36 eV to 2.06 eV, ε₁ is negative for one polarisation and positive for another, and that is the widest of several such stretches. But to count as hyperbolic it has to be larger in size than ε₂ in both, and no such range is 0.05 eV wide. Within that stretch it comes nearest at 1.60 eV, where ε is 4.3 + 28i across c and −4.2 + 29i along c.", "The remaining notes are on the crystal's structure and ground state.", "The crystal lies 41 meV per atom above another structure of this formula, one built by analogy with a form of NdNi₄Cu, in space group Cmmm."]}, "run_times": {"this_property": ["r²SCAN single point with independent-particle optics (6 atoms, 640 k-points, 117 bands, k·p interpolation between the k-points): 3.4 min on 4 vCPUs (Intel Xeon)."]}}